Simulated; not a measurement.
{"what": "Modifying a surface, as before an etch: added HBr, on bare rutile GeO₂(110)", "coverage": "2 HBr molecules in the cell, which is 1.9 per nm², or 1/3 for each (1×1) cell of the unreconstructed face", "series": "The coverage changes, through 1, 2, 3, 4, 6 and 9 in the cell.", "method": "Plane-wave PAW DFT in our DFT code, with a smooth cutoff centred on 570 eV, a Γ-centred 2×2 mesh, a dipole correction, and Gaussian smearing of 0.02 eV, extrapolated to zero. Slabs and gases were relaxed in r²SCAN+rVV10. RPBE, rev-vdW-DF2 and HSE06 are single points on the r²SCAN+rVV10 structures and lattice, and of those only rev-vdW-DF2 has dispersion. The cell keeps the untreated lattice, so a modified layer can be strained. Energies have no zero-point, thermal or spin–orbit terms, and none is a barrier. Each slab's energy had a search for lower electronic states, spin-polarised ones included (a lighter one in HSE06). Each gas is the lowest of a few shapes, in each functional's own lowest spin, which needn't be the measured ground state.", "starting_surface": "Ge₄₈O₉₆, over 107.1 Å². The slab was cut from the bulk crystal, with 4 trilayers, of which the lowest 2 are held. Its back is bare and relaxed. Binding on this face changes with the number of layers. On the bare slab, split water is bound about 0.1 eV (7%) more weakly than with five or six.", "search": "Basin hopping with short anneals, on the learned potentials PET-MAD-XS and PET-MAD-S (1.6), which have no spin, tried 4,964 structures, with the added atoms on the surface, in its bonds and beneath it. The lowest structures with other added elements were also tried here, first on a learned potential. The surface's own atoms could move, but none was added or lost. A structure didn't count if a molecule had come off (but for a hydride that hydrogen bonds hold), if two like added atoms had bonded, if one lay among the held atoms, or if it stood over 6 Å above the starting top. DFT calculated 15 of them and relaxed 11, with PET-MAD-S choosing the optimiser's steps. The lowest in this cell needn't be the real surface's form, nor one that it can reach.", "known_errors": "This surface's values haven't been checked against measurements. On elemental metals, r²SCAN+rVV10 overbound 14 measured adatoms by a mean 12% of their bonds (0.41 eV), and RPBE erred by 5%. Against nine measured enthalpies of reactions among main-group gases, the bare electronic energies were off by a mean 2% (0.16 eV) in r²SCAN+rVV10, 8% in RPBE, 5% in rev-vdW-DF2 and 2% in HSE06. Against four of tungsten's fluorides, which also lack spin–orbit coupling, r²SCAN+rVV10 overbound by a mean 7% (0.9 eV). Removal energies haven't been checked against measurements, and aren't etch rates. They can jump by several eV between coverages, with how well the hole heals. Of about 1,600 whose remaining atoms another calculation also reached, a fifth were over 10% lower with the rest in its lowest known form. RPBE's removal energies can be far below the others'. In one test each on Si, TiN and HfO₂, relaxing the slabs in RPBE at its own volume raised them by 1, 5 and 19% (up to 0.65 eV), which closed under a fifth of that difference. A second search, twice as hard and from another seed, ended over 0.05 eV a cell above or below the first in 3 of 78 plain overlayers, and in 33 of 76 rebuilt layers. Those 33 differed by a median 3% of the mean reaction energy (0.04 eV), and four by over 10%. On the same structures and one k-point, VASP differed from our DFT code by a mean 0.7% in both 173 reaction energies (0.01 eV) and 100 removal energies (0.03 eV).", "lowest_structure_in_r²SCAN+rVV10": "The added atoms lie on the surface, and break none of its back bonds. Still whole: 0 of the 2 HBr.", "reaction_energies_eV (negative is downhill)": [{"reaction": "HBr(g) → HBr(surface, split or whole)", "mean_from_the_starting_surface": {"r²SCAN+rVV10": -1.92, "RPBE": -0.96, "rev-vdW-DF2": -1.65, "HSE06": -1.56}, "methods_on_its_sign": "they agree", "mean_from_1_to_2_in_the_cell": {"r²SCAN+rVV10": -1.92, "RPBE": -0.94, "rev-vdW-DF2": -1.64, "HSE06": -1.56}}], "taking_off_an_atom": {"about": "The energy to take one atom of the surface into the gas, alone or with ligands from within 5 Å. PET-MAD-S ranked up to 12 unlike atoms that have enough within that reach, mostly with only their own and the nearest others, and DFT relaxed what the easiest of those left behind. That had no further search, so each value is an upper bound on its reaction's energy in this cell. A lone atom was taken from a modified site. Bonds and moves are net changes, since a like atom can drop into the hole. Only these products were tried.", "from_this_surface": [{"leaves_as": "H₂O(g)", "its_unpaired_electrons_in_r²SCAN+rVV10": 0, "energy_eV": {"r²SCAN+rVV10": 4.41, "RPBE": 2.75, "rev-vdW-DF2": 3.87, "HSE06": 3.85}, "methods_on_the_sign": "they agree", "bonds_cut": {"Ge–O": 3, "O–H": 2}, "net_bonds_gained_by_the_rest": {"Ge–O": -1}, "its_ligands": "It had none of its 2 ligands, and took 2 from other atoms.", "atoms_tried": 2, "largest_move_of_the_rest_Å": 1.2, "with_the_rest_in_its_lowest_known_form": {"about": "Another calculation reached a lower structure of the remaining atoms, as the surface with O replaced by 2 Br (1 in the cell). Getting there from this one may take several hops, which weren't calculated.", "energy_eV": {"r²SCAN+rVV10": 2.51, "RPBE": 1.47, "rev-vdW-DF2": 2.14, "HSE06": 2.18}}}]}, "the_modified_layer": {"about": "All in r²SCAN+rVV10, as means over each group. For the surface's own atoms, two numbers are the values before and after the modification. Bonds are judged by distance. A back bond joins two of the starting surface's atoms, other than H and terminal groups, and counts as broken once it's 25% longer or another atom has gone into it. ICOHP (more negative for a stronger covalent bond, and not a bond energy) and the bond order ICOBI come from our DFT code's own, still provisional projection, and compare only between bonds of the same elements. Bader's charges are left out where their basins are in doubt. Löwdin's depend on the projection, and show only trends.", "added_atoms": [{"atoms": "2 Br, bonded to 1 Ge", "height_over_those_Å": 2.41, "Bader_charge_e": -0.5, "Löwdin_charge_e": -0.25, "Br–Ge": {"length_Å": 2.409, "ICOHP_eV": -5.02, "ICOBI": 0.71}}, {"atoms": "2 H, bonded to 1 O", "height_over_those_Å": 0.7, "Bader_charge_e": 0.63, "Löwdin_charge_e": 0.41, "H–O": {"length_Å": 0.982, "ICOHP_eV": -8.81, "ICOBI": 0.72}}], "lowest_and_highest_added_atom_over_the_starting_top_Å": [0.69, 1.22], "mean_distance_to_the_nearest_like_added_atom_Å": {"Br": 6.22, "H": 6.22}, "the_surface's_atoms": [{"atoms": "2 Ge, bonded to 1 Br of the added atoms", "rise_Å": 0.27, "Bader_charge_e": [2.52, 2.4], "change_of_Löwdin_charge_e": -0.2, "back_bonds_an_atom": {"before": 5.0, "kept": 5.0}, "kept_back_bonds": {"to": "O", "length_Å": [1.852, 1.916], "ICOHP_eV": [-6.25, -5.29], "ICOBI": [0.613, 0.504]}}, {"atoms": "2 O, bonded to 1 H of the added atoms", "rise_Å": -0.01, "Bader_charge_e": [-1.23, -1.25], "change_of_Löwdin_charge_e": 0.1, "back_bonds_an_atom": {"before": 2.0, "kept": 2.0}, "kept_back_bonds": {"to": "Ge", "length_Å": [1.787, 1.92], "ICOHP_eV": [-7.64, -5.27], "ICOBI": [0.73, 0.494]}}], "broken_back_bonds_in_the_cell": 0}, "levels_eV": {"about": "The edges are the highest filled and lowest empty levels on the mesh, from the vacuum over the top face. The whole slab's are often states of its untreated back, so the upper half's take only levels with a third or more of their weight above about the starting slab's middle, and can jump by 1 eV or more as a level crosses that share. They are a thin slab's, which may be surface states, and aren't the bulk's ionisation energy or electron affinity.", "edges": {"r²SCAN+rVV10": {"before": {"whole_slab": [-8.27, -5.98], "upper_half": [-8.28, -5.98]}, "after": {"whole_slab": [-7.91, -5.66], "upper_half": [-7.91, -5.1]}}, "HSE06": {"before": {"whole_slab": [-9.12, -5.65], "upper_half": [-9.13, -5.65]}, "after": {"whole_slab": [-8.47, -5.31], "upper_half": [-8.47, -4.74]}}}, "rise_of_the_vacuum_level_over_the_held_atoms'_potential": {"r²SCAN+rVV10": -0.24, "RPBE": -0.19, "rev-vdW-DF2": -0.26, "HSE06": -0.25}}, "other_structures": {"others_that_r²SCAN+rVV10_relaxed_to_within_0.01_to_0.2_eV_a_cell": 4}, "structure": {"about": "Relaxed in r²SCAN+rVV10, in Cartesian Å, and without its 102 deepest atoms.", "cell": [[10.619, 0.0, 0.0], [3.333, 10.083, 0.0], [0.0, 0.0, 31.0]], "added": ["Br 5.07 7.67 15.15", "Br 8.72 2.63 15.15", "H 3.72 9.54 14.61", "H 7.36 4.50 14.61"], "others": ["O 2.31 1.67 13.91", "O 9.29 6.71 13.91", "O 4.67 3.37 13.91", "O 11.64 8.41 13.91", "O 10.60 0.02 13.91", "O 6.96 5.06 13.91", "Ge 3.48 2.52 12.88", "Ge 10.46 7.56 12.88", "O 2.34 4.11 12.77", "O 9.32 9.15 12.77", "O 11.60 5.98 12.75", "O 4.63 0.94 12.75", "Ge 8.79 2.53 12.74", "Ge 5.15 7.57 12.74", "Ge 1.22 0.89 12.73", "Ge 8.19 5.93 12.73", "Ge 12.72 9.20 12.73", "Ge 5.74 4.16 12.73", "O 10.68 2.43 12.70", "O 7.04 7.47 12.70", "O 4.65 5.74 12.70", "O 8.29 0.70 12.70", "O 9.30 4.36 12.66", "O 5.65 9.40 12.66", "O 3.25 7.66 12.66", "O 6.89 2.62 12.66", "Ge 11.12 4.21 12.44", "Ge 2.82 5.88 12.44", "Ge 6.46 0.84 12.44", "Ge 7.48 9.25 12.44", "O 10.60 0.02 11.53", "O 6.96 5.06 11.52", "O 2.34 1.72 11.45", "O 4.61 3.35 11.45", "O 9.32 6.76 11.45", "O 11.58 8.39 11.45", "O 8.80 2.52 10.75", "O 5.15 7.56 10.75", "O 11.14 4.21 10.65", "O 2.81 5.86 10.65", "O 7.50 9.25 10.65", "O 6.45 0.82 10.65"]}, "run_times": ["r²SCAN+rVV10 relaxation of the starting surface in our DFT code, with other functionals' single points (144 atoms): 1,311 s on 16 vCPUs (Intel Xeon).", "r²SCAN+rVV10 relaxations of a gas in our DFT code, with other functionals' single points, 2 runs (2 to 3 atoms): 320 to 800 s each on 8 vCPUs (AMD EPYC).", "relaxations with the treatment undone, on the learned potential PET-MAD-S (1.6): 30 s on 16 vCPUs (Intel Xeon 6975P-C).", "HSE06 single points in our DFT code, from r²SCAN+rVV10's states, 2 runs (144 to 148 atoms): 51 to 86 s each on one H100.", "basin hopping on the learned potentials PET-MAD-XS and PET-MAD-S (1.6), 2 runs (148 atoms): 1,694 to 1,813 s each on 16 vCPUs (AMD EPYC, Intel Xeon).", "r²SCAN+rVV10 relaxations of a coverage's candidates in our DFT code, with other functionals' single points (148 atoms): 3,547 s on 16 vCPUs (AMD EPYC 9755).", "relaxations with a learned potential, and not DFT (148 atoms): 2 s on one shared H100.", "r²SCAN+rVV10 relaxations of the surfaces that products leave behind, in our DFT code, with other functionals' single points (145 atoms): 1,350 s on 16 vCPUs (Intel Xeon 6975P-C)."]}